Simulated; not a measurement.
{"material": "RhO₂ on ZnO(10-10)", "family": "contacts to zinc oxide and gallium oxide", "design": {"semiconductor": "ZnO", "face": "(10-10)", "contact": "RhO2"}, "name": "RhO₂ on ZnO(10-10)", "semiconductor": "ZnO", "semiconductor_face": "(10-10)", "contact": "RhO2", "contact_structure": "relaxed from COD 1538934", "contact_space_group": "P4_2/mnm", "spin": "none, so any magnetic order is left out", "terminating_element": null, "segregated_element": null, "method": "Periodic cells of alternating semiconductor and contact, each with two interfaces and its own orientation of the contact, which takes the strain. The learned potential PET-MAD chose each cell's endings and arrangement. Our DFT code then relaxed all but the semiconductor's middle in r²SCAN (PAW, 480 eV). A barrier joins r²SCAN's Fermi level to the bulk's HSE06 band edges through the electrostatic potential in that middle, with spin–orbit coupling in the valence edge. It and the interface energy are means of the cell's two interfaces. The interface energy is against the bulk semiconductor and the strained contact, whose strain energy is the learned potential's, at the chemical potentials given, which are in the middle of any range that is left free, and against the pure element for any added atoms. That with no reservoir has each cell at the potentials that favour it least, of those that the two crystals allow. A relaxation has settled once its forces are under 0.12 eV/Å and the next step promises under 0.03 eV, or once they are under 0.35 eV/Å and two steps have gained under 0.03 eV.", "check_against_measurements": {"summary": "This method failed its comparison with measurements on such contacts. Against published electron barriers of 28 contacts on ZnO and β-Ga₂O₃, it was 0.57 eV off (root mean square), and 0.28 eV too low on average. The difference between two contacts was 0.75 eV off, which is worse than the 0.25 eV of predicting none, as it makes barriers vary with the metal far more than measured ones do. Compounds and interface energies are unchecked. That comparison came before the search was made to favour stoichiometric faces, and a rerun of most of its cases was still worse than predicting none. The calculated gaps of ZnO and β-Ga₂O₃ are only 2.50 and 4.19 eV, against a measured 3.35 (as quoted in Allen's thesis, University of Canterbury, 2008) and 4.88 (as quoted by Mock et al., Physical Review B 96, 245205, 2017), so hole barriers are probably too low. So these values are this method's, and aren't known to be a real contact's.", "properties": {}}, "notes": ["with one cell, the barrier is that of the arrangement found, and another search could give a different one", "every interface is clean and at 0 K; the search lets the outer 3 to 4 Å of each crystal mix, which for a reactive metal can take up most or all of the contact, as that may be only 11 Å thick", "the search is short and can miss the lowest arrangement, and the barriers have no image lowering or band bending", "the k-mesh is shifted to leave out the zone's centre, so states at a band's very edge aren't sampled; a negative barrier means that the Fermi level lies in the band, and its size is rough", "VASP supplied the band edges' small steps from the k-mesh to the true extrema, and the spin–orbit shift"], "electron_barrier_eV": 0.95, "hole_barrier_eV": 1.55, "hse06_band_gap_eV": 2.5, "interface_energy_J_per_m2": 0.94, "interface_energy_with_no_reservoir_J_per_m2": 1.11, "values_are": "means over the cells", "cells_without_a_result": 0, "barrier_standard_error_eV": 0.27, "barrier_standard_error_is": "from the 0.27 eV by which such a contact's cells usually scatter", "chemical_potentials_against_the_elements_eV": {"Zn": -2.56, "O": -0.71, "Rh": -1.43}, "cells": [{"contact_face": "(210)", "contact_strains_percent": [4.9, 4.2], "area_angstrom2": 67.7, "formula": "O112Rh25Zn64", "electron_barrier_eV": 0.95, "hole_barrier_eV": 1.55, "interface_energy_J_per_m2": 0.94, "rough_electron_barriers_at_the_semiconductors_upper_and_lower_faces_from_the_field_in_its_middle_eV": [1.14, 0.75], "k_mesh": [4, 4, 1], "largest_force_eV_per_angstrom": 0.127, "relaxation_settled": true, "thickest_mixed_layer_angstrom": 1.1, "contact_atoms": 73, "contact_atoms_over_3.6_angstrom_from_the_semiconductors": 36, "structure_from_the_learned_potential": {"lattice_angstrom": [[6.478, 0.0, 0.0], [0.0, 10.451, 0.0], [2.665, -4.418, 33.913]], "species": ["O", "O", "Rh", "Rh", "O", "O", "O", "O", "Rh", "Rh", "O", "O", "Zn", "O", "O", "Rh", "Rh", "O", "O", "O", "O", "Rh", "O", "O", "Zn", "Zn", "Zn", "O", "Zn", "O", "Zn", "Zn", "O", "Zn", "O", "O", "O", "Zn", "O", "Zn", "O", "O", "Zn", "Zn", "Zn", "O", "Zn", "Zn", "O", "O", "O", "O", "Zn", "Zn", "Zn", "O", "Zn", "O", "Zn", "O", "Zn", "O", "Zn", "O", "Zn", "O", "Zn", "O", "Zn", "O", "Zn", "O", "Zn", "O", "Zn", "O", "Zn", "O", "Zn", "O", "Zn", "O", "Zn", "O", "Zn", "O", "Zn", "O", "Zn", "O", "Zn", "O", "Zn", "O", "Zn", "O", "Zn", "O", "Zn", "O", "Zn", "O", "Zn", "O", "Zn", "O", "Zn", "O", "Zn", "O", "Zn", "O", "Zn", "O", "Zn", "O", "Zn", "O", "Zn", "Zn", "O", "Zn", "O", "Zn", "O", "O", "O", "Zn", "Zn", "O", "O", "O", "Zn", "Zn", "Zn", "O", "O", "Zn", "Zn", "Zn", "O", "O", "O", "O", "Zn", "O", "O", "Zn", "Rh", "Rh", "Zn", "O", "O", "O", "O", "O", "O", "Rh", "Rh", "O", "O", "Rh", "Rh", "O", "O", "O", "O", "Rh", "Rh", "O", "O", "O", "O", "Rh", "Rh", "O", "O", "O", "O", "Rh", "Rh", "O", "O", "O", "O", "Rh", "Rh", "O", "O", "O", "O", "Rh", "Rh", "O", "O", "O", "O", "Rh", "Rh", "O", "O"], "cartesian_positions_angstrom": [[1.395, 6.52, -14.53], [4.628, 6.522, -14.529], [1.381, 3.174, -14.428], [4.687, 3.187, -14.416], [1.378, 10.128, -14.064], [4.609, 10.133, -14.058], [3.025, 4.277, -13.926], [6.266, 4.309, -13.922], [3.007, 6.155, -13.38], [6.248, 6.174, -13.385], [6.235, 8.026, -12.856], [2.993, 8.014, -12.836], [3.095, 1.494, -12.661], [1.321, 2.348, -12.7], [4.8, 2.417, -12.639], [1.355, 9.116, -12.382], [4.638, 9.104, -12.382], [1.394, 5.804, -12.208], [4.646, 5.806, -12.206], [6.193, 10.24, -11.827], [2.952, 10.271, -11.804], [6.36, 2.761, -11.568], [1.504, 8.519, -10.372], [4.744, 8.527, -10.366], [1.494, 5.208, -10.388], [4.8, 5.239, -10.384], [5.155, 10.492, -10.092], [1.476, 3.236, -10.188], [1.883, 10.439, -10.014], [5.008, 3.286, -10.097], [3.147, 7.785, -9.535], [6.379, 7.837, -9.494], [3.139, 5.819, -9.433], [3.242, 2.696, -9.426], [6.39, 5.884, -9.38], [3.517, 0.734, -9.246], [0.273, 0.636, -9.124], [0.051, 2.577, -8.995], [3.203, 8.464, -7.604], [3.202, 5.247, -7.542], [6.441, 8.431, -7.551], [3.232, 3.259, -7.505], [6.443, 5.293, -7.504], [3.315, 10.441, -7.424], [0.068, 10.379, -7.31], [0.006, 3.322, -7.253], [1.609, 7.842, -6.603], [4.807, 7.84, -6.602], [4.804, 5.867, -6.562], [1.603, 5.871, -6.561], [4.915, 0.643, -6.489], [1.707, 0.636, -6.486], [4.808, 2.631, -6.501], [1.675, 2.623, -6.485], [4.856, -0.013, -4.638], [4.853, 8.46, -4.708], [4.856, 5.248, -4.69], [4.85, 3.265, -4.642], [1.625, -0.015, -4.635], [1.616, 8.458, -4.707], [1.619, 5.25, -4.69], [1.627, 3.268, -4.635], [3.239, 7.846, -3.74], [3.239, 5.866, -3.74], [3.239, 2.62, -3.74], [3.239, 0.64, -3.74], [6.478, 7.846, -3.74], [6.478, 5.866, -3.74], [6.478, 2.62, -3.74], [6.478, 0.64, -3.74], [6.478, 0.008, -1.87], [6.478, 8.479, -1.87], [6.478, 5.233, -1.87], [6.478, 3.253, -1.87], [3.239, 0.008, -1.87], [3.239, 8.479, -1.87], [3.239, 5.233, -1.87], [3.239, 3.253, -1.87], [4.858, 7.846, -0.935], [4.858, 5.866, -0.935], [4.858, 2.62, -0.935], [4.858, 0.64, -0.935], [1.619, 7.846, -0.935], [1.619, 5.866, -0.935], [1.619, 2.62, -0.935], [1.619, 0.64, -0.935], [1.619, 0.008, 0.935], [1.619, 8.479, 0.935], [1.619, 5.233, 0.935], [1.619, 3.253, 0.935], [4.858, 0.008, 0.935], [4.858, 8.479, 0.935], [4.858, 5.233, 0.935], [4.858, 3.253, 0.935], [6.478, 7.846, 1.87], [6.478, 5.866, 1.87], [6.478, 2.62, 1.87], [6.478, 0.64, 1.87], [3.239, 7.846, 1.87], [3.239, 5.866, 1.87], [3.239, 2.62, 1.87], [3.239, 0.64, 1.87], [3.239, 0.008, 3.74], [3.239, 8.479, 3.74], [3.239, 5.233, 3.74], [3.239, 3.253, 3.74], [6.478, 0.008, 3.74], [6.478, 8.479, 3.74], [6.478, 5.233, 3.74], [6.478, 3.253, 3.74], [1.617, 7.833, 4.646], [1.609, 5.854, 4.683], [1.626, 2.643, 4.716], [1.616, 0.664, 4.619], [4.857, 7.838, 4.654], [4.848, 5.858, 4.683], [4.863, 2.642, 4.719], [4.872, 0.662, 4.62], [4.99, 10.475, 6.478], [1.641, 10.468, 6.477], [1.544, 8.484, 6.488], [4.758, 5.245, 6.563], [4.791, 8.493, 6.496], [1.494, 5.246, 6.564], [1.706, 3.283, 6.597], [4.978, 3.278, 6.602], [3.31, 0.779, 7.168], [3.166, 7.82, 7.397], [6.41, 7.853, 7.436], [0.085, 0.685, 7.449], [3.119, 5.841, 7.507], [6.355, 5.86, 7.528], [3.347, 2.726, 7.573], [0.117, 2.648, 7.593], [3.463, 0.163, 8.941], [3.011, 8.707, 9.139], [6.25, 8.71, 9.178], [2.862, 5.264, 9.414], [6.104, 5.267, 9.424], [0.232, 0.186, 9.409], [3.639, 3.247, 9.495], [0.431, 3.214, 9.497], [4.998, 0.817, 10.04], [1.98, 0.81, 10.072], [4.653, 8.113, 10.085], [1.206, 6.205, 10.124], [4.428, 6.201, 10.126], [1.406, 8.134, 10.117], [2.109, 2.69, 10.781], [5.384, 2.66, 10.784], [3.476, 0.283, 11.422], [5.72, 4.505, 11.459], [2.462, 4.5, 11.492], [4.09, 8.933, 11.784], [0.889, 8.922, 11.821], [0.564, 2.202, 11.932], [3.806, 2.173, 11.96], [4.18, 5.595, 12.044], [0.934, 5.6, 12.045], [5.755, 6.743, 12.497], [2.512, 6.712, 12.527], [5.717, 8.658, 13.006], [2.441, 8.596, 13.03], [2.415, 0.184, 13.228], [5.618, 0.188, 13.278], [0.829, 4.709, 13.74], [4.078, 4.717, 13.748], [0.723, 1.33, 13.747], [3.99, 1.347, 13.864], [4.09, 8.323, 14.155], [0.832, 8.338, 14.165], [5.631, 2.445, 14.324], [2.375, 2.448, 14.306], [5.677, 4.348, 14.864], [2.435, 4.346, 14.86], [5.687, 6.27, 15.335], [2.448, 6.27, 15.332], [4.046, 0.369, 15.51], [0.807, 0.378, 15.465], [4.074, 7.385, 15.833], [0.829, 7.382, 15.839], [4.053, 3.976, 16.003], [0.821, 3.985, 16.006], [5.686, 8.506, 16.316], [2.447, 8.513, 16.301], [5.681, 0.017, 16.645], [2.433, 0.02, 16.646], [5.68, 1.934, 17.128], [2.434, 1.941, 17.138], [4.057, 6.423, 17.523], [0.814, 6.421, 17.525], [4.058, 3.028, 17.687], [0.824, 3.031, 17.688], [4.067, 10.121, 17.781], [0.813, 10.113, 17.774], [5.673, 4.111, 18.218], [2.437, 4.142, 18.242], [5.67, 6.014, 18.648], [2.433, 6.08, 18.679], [5.696, 7.96, 19.257], [2.446, 8.07, 19.001]]}, "structure_relaxed_in_r2scan": {"lattice_angstrom": [[6.478, 0.0, 0.0], [0.0, 10.451, 0.0], [2.666, -4.284, 33.98]], "species": ["O", "O", "Rh", "Rh", "O", "O", "O", "O", "Rh", "Rh", "O", "O", "Zn", "O", "O", "Rh", "Rh", "O", "O", "O", "O", "Rh", "O", "O", "Zn", "Zn", "Zn", "O", "Zn", "O", "Zn", "Zn", "O", "Zn", "O", "O", "O", "Zn", "O", "Zn", "O", "O", "Zn", "Zn", "Zn", "O", "Zn", "Zn", "O", "O", "O", "O", "Zn", "Zn", "Zn", "O", "Zn", "O", "Zn", "O", "Zn", "O", "Zn", "O", "Zn", "O", "Zn", "O", "Zn", "O", "Zn", "O", "Zn", "O", "Zn", "O", "Zn", "O", "Zn", "O", "Zn", "O", "Zn", "O", "Zn", "O", "Zn", "O", "Zn", "O", "Zn", "O", "Zn", "O", "Zn", "O", "Zn", "O", "Zn", "O", "Zn", "O", "Zn", "O", "Zn", "O", "Zn", "O", "Zn", "O", "Zn", "O", "Zn", "O", "Zn", "O", "Zn", "O", "Zn", "Zn", "O", "Zn", "O", "Zn", "O", "O", "O", "Zn", "Zn", "O", "O", "O", "Zn", "Zn", "Zn", "O", "O", "Zn", "Zn", "Zn", "O", "O", "O", "O", "Zn", "O", "O", "Zn", "Rh", "Rh", "Zn", "O", "O", "O", "O", "O", "O", "Rh", "Rh", "O", "O", "Rh", "Rh", "O", "O", "O", "O", "Rh", "Rh", "O", "O", "O", "O", "Rh", "Rh", "O", "O", "O", "O", "Rh", "Rh", "O", "O", "O", "O", "Rh", "Rh", "O", "O", "O", "O", "Rh", "Rh", "O", "O", "O", "O", "Rh", "Rh", "O", "O"], "cartesian_positions_angstrom": [[1.388, 6.543, -14.504], [4.62, 6.541, -14.503], [1.372, 3.128, -14.448], [4.675, 3.137, -14.435], [1.365, 9.984, -14.123], [4.612, 9.987, -14.114], [3.017, 4.263, -14.007], [6.257, 4.295, -14.031], [3.001, 6.122, -13.389], [6.241, 6.127, -13.394], [6.236, 7.945, -12.757], [2.993, 7.96, -12.779], [3.072, 1.537, -12.6], [1.308, 2.411, -12.686], [4.765, 2.468, -12.618], [1.354, 9.071, -12.385], [4.637, 9.058, -12.381], [1.392, 5.733, -12.236], [4.639, 5.737, -12.233], [6.193, 10.203, -11.876], [2.952, 10.257, -11.849], [6.345, 2.771, -11.543], [1.502, 8.524, -10.362], [4.736, 8.543, -10.352], [1.504, 5.21, -10.389], [4.804, 5.248, -10.386], [5.156, 10.524, -10.134], [1.479, 3.236, -10.164], [1.878, 10.445, -10.034], [5.02, 3.291, -10.07], [3.143, 7.794, -9.52], [6.371, 7.848, -9.486], [3.146, 5.823, -9.439], [3.243, 2.706, -9.411], [6.396, 5.889, -9.389], [3.512, 0.747, -9.277], [0.266, 0.633, -9.142], [0.064, 2.567, -8.966], [3.203, 8.478, -7.6], [3.206, 5.251, -7.538], [6.442, 8.433, -7.546], [3.236, 3.266, -7.496], [6.446, 5.302, -7.505], [3.32, 10.455, -7.44], [0.072, 10.381, -7.319], [0.01, 3.334, -7.237], [1.611, 7.849, -6.598], [4.806, 7.847, -6.597], [4.807, 5.875, -6.566], [1.608, 5.879, -6.565], [4.917, 0.647, -6.498], [1.71, 0.64, -6.496], [4.813, 2.634, -6.494], [1.678, 2.626, -6.474], [4.857, -0.009, -4.64], [4.852, 8.465, -4.709], [4.856, 5.25, -4.688], [4.849, 3.268, -4.64], [1.626, -0.012, -4.637], [1.617, 8.464, -4.708], [1.619, 5.253, -4.688], [1.628, 3.273, -4.631], [3.239, 7.846, -3.74], [3.239, 5.866, -3.74], [3.239, 2.62, -3.74], [3.239, 0.64, -3.74], [6.478, 7.846, -3.74], [6.478, 5.866, -3.74], [6.478, 2.62, -3.74], [6.478, 0.64, -3.74], [6.478, 0.008, -1.87], [6.478, 8.479, -1.87], [6.478, 5.233, -1.87], [6.478, 3.253, -1.87], [3.239, 0.008, -1.87], [3.239, 8.479, -1.87], [3.239, 5.233, -1.87], [3.239, 3.253, -1.87], [4.858, 7.846, -0.935], [4.858, 5.866, -0.935], [4.858, 2.62, -0.935], [4.858, 0.64, -0.935], [1.619, 7.846, -0.935], [1.619, 5.866, -0.935], [1.619, 2.62, -0.935], [1.619, 0.64, -0.935], [1.619, 0.008, 0.935], [1.619, 8.479, 0.935], [1.619, 5.233, 0.935], [1.619, 3.253, 0.935], [4.858, 0.008, 0.935], [4.858, 8.479, 0.935], [4.858, 5.233, 0.935], [4.858, 3.253, 0.935], [6.478, 7.846, 1.87], [6.478, 5.866, 1.87], [6.478, 2.62, 1.87], [6.478, 0.64, 1.87], [3.239, 7.846, 1.87], [3.239, 5.866, 1.87], [3.239, 2.62, 1.87], [3.239, 0.64, 1.87], [3.239, 0.008, 3.74], [3.239, 8.479, 3.74], [3.239, 5.233, 3.74], [3.239, 3.253, 3.74], [6.478, 0.008, 3.74], [6.478, 8.479, 3.74], [6.478, 5.233, 3.74], [6.478, 3.253, 3.74], [1.617, 7.833, 4.642], [1.61, 5.856, 4.676], [1.626, 2.641, 4.716], [1.616, 0.665, 4.622], [4.857, 7.838, 4.649], [4.85, 5.859, 4.677], [4.864, 2.642, 4.718], [4.873, 0.666, 4.621], [4.995, 10.472, 6.469], [1.643, 10.463, 6.474], [1.547, 8.481, 6.489], [4.773, 5.234, 6.545], [4.792, 8.491, 6.498], [1.505, 5.234, 6.544], [1.707, 3.272, 6.61], [4.978, 3.268, 6.617], [3.314, 0.766, 7.173], [3.166, 7.814, 7.388], [6.411, 7.853, 7.432], [0.084, 0.669, 7.452], [3.132, 5.836, 7.476], [6.37, 5.861, 7.498], [3.349, 2.703, 7.583], [0.119, 2.624, 7.604], [3.484, 0.119, 8.931], [3.023, 8.664, 9.155], [6.261, 8.668, 9.201], [2.902, 5.236, 9.362], [6.15, 5.229, 9.376], [0.237, 0.149, 9.415], [3.63, 3.255, 9.523], [0.424, 3.232, 9.517], [5.006, 0.807, 10.035], [1.988, 0.799, 10.042], [4.659, 8.049, 10.097], [1.254, 6.133, 10.095], [4.478, 6.123, 10.094], [1.412, 8.073, 10.131], [2.098, 2.681, 10.797], [5.372, 2.648, 10.799], [3.424, 0.236, 11.412], [5.708, 4.44, 11.58], [2.444, 4.433, 11.615], [4.089, 8.913, 11.79], [0.888, 8.906, 11.833], [0.552, 2.105, 11.906], [3.793, 2.119, 11.945], [4.177, 5.563, 12.046], [0.93, 5.571, 12.048], [5.757, 6.732, 12.423], [2.515, 6.695, 12.451], [5.717, 8.617, 13.013], [2.441, 8.549, 13.032], [2.398, 0.154, 13.268], [5.618, 0.148, 13.366], [0.81, 4.787, 13.81], [4.058, 4.789, 13.814], [0.712, 1.332, 13.747], [3.976, 1.342, 13.852], [4.086, 8.23, 14.131], [0.833, 8.23, 14.142], [5.61, 2.474, 14.243], [2.365, 2.469, 14.233], [5.66, 4.339, 14.894], [2.42, 4.338, 14.89], [5.677, 6.249, 15.465], [2.439, 6.248, 15.463], [4.036, 0.46, 15.562], [0.805, 0.475, 15.512], [4.065, 7.4, 15.867], [0.822, 7.394, 15.876], [4.04, 3.897, 15.987], [0.806, 3.904, 15.989], [5.679, 8.553, 16.254], [2.44, 8.562, 16.243], [5.672, 0.046, 16.66], [2.425, 0.057, 16.663], [5.67, 1.942, 17.249], [2.427, 1.952, 17.253], [4.054, 6.565, 17.615], [0.803, 6.558, 17.619], [4.049, 3.071, 17.726], [0.813, 3.074, 17.727], [4.061, 10.088, 17.772], [0.804, 10.082, 17.765], [5.666, 4.19, 18.175], [2.428, 4.214, 18.193], [5.664, 6.092, 18.707], [2.426, 6.143, 18.726], [5.686, 8.036, 19.355], [2.437, 8.136, 19.113]]}}], "notes_on_the_results": {"notes": ["the search could add or remove atoms at the chemical potentials given, as if from a reservoir, and the interface energy includes what that gained; had the two crystals been their only source, with pure elements left over, the same cells would give 1.11 J/m², or less if those elements reacted in turn"]}, "run_times": ["structure search with the learned potential PET-MAD, 2 runs (201 to 216 atoms): 1,187 to 1,481 s each on 16 vCPUs (AMD EPYC).", "r²SCAN relaxation in our DFT code (201 atoms): 382 s on 16 vCPUs (Intel Xeon).", "r²SCAN single point in our DFT code (201 atoms): 2,351 s on 16 vCPUs (Intel Xeon)."]}